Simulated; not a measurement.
{"material": "AlN with Zn on 16.7% of the cation sites and Ti on 16.7% of the cation sites, as a (0001) film at 0% biaxial strain", "series": ["AlN with 8 X on cation sites and 8 Ti on cation sites, in a cell of 48 formula units, as a film at 0% strain: the element X changes", "AlN with n Zn on cation sites and n Ti on cation sites, in a cell of 48 formula units, as a film at 0% strain: the number n changes", "AlN with 8 Zn on cation sites and 8 X on cation sites, in a cell of 48 formula units, as a film at 0% strain: the element X changes", "AlN with 8 Zn on cation sites and 8 Ti on cation sites, in a cell of 48 formula units, as a film: the strain changes"], "method": "Plane-wave PAW DFT in our DFT code, with static nuclei, in a neutral periodic cell of 48 formula units, Al32Zn8Ti8N48. Structures were searched with the learned potential PET-MAD, which also proposed the steps, and relaxed on r²SCAN+rVV10's forces at the k-point (¼, ¼, ¼). Values in r²SCAN, PBEsol and LDA are each relaxed again in that functional, on its own lattice, and HSE06's are single points on the r²SCAN+rVV10 structures. Energies, gaps and charges are taken on four k-points that include Γ, after a search for lower electronic states, which also tries spin in the main method, and in the others if the gap is narrow. A gap is between the last filled and the first empty level there, a defect's included. The smooth cutoff is centred at 570 eV, or 510 eV in HSE06. The film is a bulk cell with no surfaces, whose plane is held at this strain from the same composition's stress-free wurtzite phase (positive is tensile). Its height is free. The cations are in one fixed quasi-random arrangement. Coordinations are Hoppe's effective ones, with their weighted bond lengths. The dopants' and vacancies' sites aren't searched again in the reversed state, so it can differ in energy. Uniform reversal is a climbing elastic band on which the columns of atoms along c are held in step. The atoms are otherwise free. A barrier is its top over the starting state. That top wasn't tested for a second unstable direction, so a lower way may lie beside it. The polarisation is half the charge that a reversal moves along c, by Berry phases. Those phases, and the images' and the reversed state's energies, are at (¼, ¼, ¼). The steepest slope is the field along c at which the band's own path would run downhill throughout. Nothing is relaxed in a field, so it only estimates the intrinsic coercive field. Real films switch by nuclei and moving walls, at lower fields. The free path holds no atoms, and its barrier depends on the cell's size. It was searched with PET-MAD, on which its way between the saddles rests. The other methods have only the saddle that is highest in the main one.", "known_errors": ["The checks against measurements give mean differences, for r²SCAN+rVV10 unless another method is named. Our marks were set beforehand. A value's is in brackets, and changes between compositions or stresses have to be within 50% of their size, with 80% going the right way.", "The polarisation, against the remanent one of AlScN, AlBN, AlYN, AlGdN, GaScN and ZnMgO films: 7% off on 15 values (mark 10%); the changes are 37% off; 6 of 6 go the right way. This met our marks.", "The steepest slope of a uniform reversal's energy against its polarisation, in stress-free cells, against alloy films' coercive fields: 4.0 times as large on 9 values (mark 50%). This missed our marks. In clamped AlScN it's 6 times. Films switch by nuclei and moving walls.", "That slope's relative changes, against those of coercive fields: the changes are 39% off; 12 of 14 go the right way. This met our marks.", "Barriers have no measured values. Other dopants weren't checked, nor the effects of vacancies.", "VASP's r²SCAN+rVV10 differs by 1% on 6 barriers (of 228 meV per formula unit on average).", "In undoped crystals, on 24 barriers (of 409 meV per formula unit on average), the differences from the RPA are 3% for r²SCAN+rVV10, 4% for r²SCAN, 8% for PBEsol, 4% for LDA and 2% for HSE06.", "The free path is searched twice, the second time harder, and the lower sound one is kept. ", "Our DFT code warns that the Berry phases' mesh is coarse, but 2×2×4 k-points changed 7 polarisations by 0.2% at most.", "Another quasi-random arrangement of the dopants changed 12 uniform barriers by 4% on average, and 19 meV per formula unit at most."], "starting_state": {"r²SCAN+rVV10": {"a_A": 3.164, "c_A": 5.029, "c_over_a": 1.59, "mean_u": 0.3833, "least_and_most_buckling_of_a_column_A": [0.46, 0.67], "volume_per_cation_site_A3": 21.79, "by_element": {"Al": {"coordination": 3.9, "bond_A": 1.89, "bader_charge_e": 2.5}, "Zn": {"coordination": 3.9, "bond_A": 2.023, "bader_charge_e": 1.11}, "Ti": {"coordination": 3.9, "bond_A": 1.92, "bader_charge_e": 2.04}, "N": {"coordination": 3.9, "bond_A": 1.911, "bader_charge_e": -2.19}}, "mean_stress_in_the_plane_GPa": 0.0}, "gap_eV": {"r²SCAN+rVV10": 1.57, "HSE06": 2.49}}, "uniform_reversal": {"by the layered hexagonal structure": {"motion": "Each buckled layer flattens, and buckles the other way.", "barrier_meV_per_formula_unit": {"r²SCAN+rVV10": 328.2, "r²SCAN": 334.9, "PBEsol": 293.6, "LDA": 296.7, "HSE06": 331.9}, "polarisation_uC_per_cm2": {"r²SCAN+rVV10": 128.8, "r²SCAN": 128.6, "PBEsol": 128.0, "LDA": 129.8}, "steepest_slope_as_a_field_there_and_back_MV_per_cm": {"r²SCAN+rVV10": [28.7, 27.7], "r²SCAN": [29.0, 28.1], "PBEsol": [25.8, 25.1], "LDA": [26.4, 25.7]}, "reversed_state's_energy_meV_per_formula_unit": {"r²SCAN+rVV10": -2.4, "r²SCAN": -2.2, "PBEsol": -2.3, "LDA": -2.5}, "r²SCAN+rVV10": {"anions'_mean_travel_against_the_cations_A": 1.173, "effective_charge_of_an_anion_over_that_travel_e": -2.99, "images": {"charge_switched_uC_per_cm2": [0.0, 7.9, 20.1, 38.6, 64.8, 95.2, 127.0, 159.6, 190.8, 217.5, 236.8, 249.5, 257.6], "energy_meV_per_formula_unit": [0.0, 16.6, 62.1, 133.7, 224.4, 299.8, 328.2, 298.9, 222.0, 131.3, 59.4, 13.9, -2.4], "largest_force_left_eV_per_A": 0.07}}, "top": {"r²SCAN+rVV10": {"a_A": 3.164, "c_A": 4.509, "c_over_a": 1.425, "mean_u": 0.4991, "least_and_most_buckling_of_a_column_A": [-0.01, 0.02], "volume_per_cation_site_A3": 19.54, "by_element": {"Al": {"coordination": 3.5, "bond_A": 1.831, "bader_charge_e": 2.52}, "Zn": {"coordination": 3.5, "bond_A": 1.927, "bader_charge_e": 1.14}, "Ti": {"coordination": 3.8, "bond_A": 1.894, "bader_charge_e": 2.04}, "N": {"coordination": 3.5, "bond_A": 1.854, "bader_charge_e": -2.21}}, "mean_stress_in_the_plane_GPa": -28.8}, "gap_eV": {"r²SCAN+rVV10": 0.53, "HSE06": 1.49}}}}, "lowest_free_path_found": {"search": "PET-MAD relaxed 10 paths, towards 1 reversed state. The one that was kept, by its r²SCAN+rVV10 top, began as the route by the layered hexagonal structure, taken by single columns. It has 21 high summits in PET-MAD, of which r²SCAN+rVV10 refined 1.", "barrier_meV_per_formula_unit": {"r²SCAN+rVV10": 91.1, "r²SCAN": 87.7, "PBEsol": 87.0, "LDA": 90.5, "HSE06": 88.1}, "r²SCAN+rVV10": {"barrier_eV_per_cell": 4.37, "barrier_over_the_lowest_uniform_one": 0.28, "columns_at_the_top": {"under a fifth of the way": 9, "on their way": 1, "over four fifths of the way": 14}}, "top": {"r²SCAN+rVV10": {"a_A": 3.164, "c_A": 5.085, "c_over_a": 1.607, "mean_u": 0.5201, "least_and_most_buckling_of_a_column_A": [-0.68, 0.66], "volume_per_cation_site_A3": 22.04, "by_element": {"Al": {"coordination": 3.9, "bond_A": 1.883, "bader_charge_e": 2.5}, "Zn": {"coordination": 3.9, "bond_A": 2.014, "bader_charge_e": 1.1}, "Ti": {"coordination": 3.9, "bond_A": 1.917, "bader_charge_e": 2.04}, "N": {"coordination": 3.8, "bond_A": 1.904, "bader_charge_e": -2.19}}, "mean_stress_in_the_plane_GPa": -1.9}, "gap_eV": {"r²SCAN+rVV10": 1.41, "HSE06": 2.33}}}, "changes": {"from": "AlN with Zn on 16.7% of the cation sites and Ti on 16.7% of the cation sites, stress-free", "the barrier to uniform reversal by the layered hexagonal structure, in meV per formula unit": {"r²SCAN+rVV10": 174.5, "r²SCAN": 170.5, "PBEsol": 169.4, "LDA": 177.4, "HSE06": 176.1, "methods_agree_on_the_sign": "yes"}, "the barrier on the lowest free path found, in meV per formula unit": {"r²SCAN+rVV10": 4.3, "r²SCAN": 4.1, "PBEsol": 5.2, "LDA": 5.6, "HSE06": 5.2, "methods_agree_on_the_sign": "yes"}, "the polarisation that reverses by the layered hexagonal structure, in μC/cm²": {"r²SCAN+rVV10": 0.0, "r²SCAN": 0.0, "PBEsol": 0.0, "LDA": 0.0, "methods_agree_on_the_sign": "too close to tell"}}, "r²SCAN+rVV10_structure_at_the_top_by_the_layered_hexagonal_structure": {"cell_A": [[9.491, 0.0, 0.0], [0.0, 10.959, 0.0], [0.0, 0.0, 9.018]], "fractional_positions": {"Al": "0.9989 0.0061 0.9736; 0.1653 0.2496 0.9744; 0.0003 0.1650 0.2221; 0.9928 0.0023 0.4680; 0.1649 0.2487 0.4676; 0.0011 0.1661 0.7195; 0.1626 0.4146 0.7187; 0.9971 0.6728 0.2259; 0.1690 0.9234 0.2216; 0.9981 0.4996 0.4674; 0.9934 0.6668 0.7166; 0.1643 0.9230 0.7206; 0.3337 0.1656 0.2291; 0.4990 0.4096 0.2199; 0.5004 0.2470 0.4829; 0.3356 0.5011 0.9563; 0.5038 0.7475 0.9491; 0.4999 0.9213 0.2154; 0.5086 0.7520 0.4936; 0.5036 0.9197 0.7280; 0.8337 0.2462 0.9600; 0.6626 0.1632 0.2246; 0.6681 0.9977 0.4689; 0.8317 0.2462 0.4816; 0.6682 0.1610 0.7180; 0.8377 0.4134 0.7169; 0.6649 0.4956 0.9518; 0.8318 0.9217 0.2057; 0.6681 0.4986 0.4908; 0.8286 0.7559 0.4742; 0.6745 0.6670 0.7257; 0.8332 0.9189 0.7362", "Zn": "0.1686 0.4151 0.2231; 0.3364 0.0017 0.9666; 0.3400 0.0027 0.4759; 0.3269 0.1603 0.7117; 0.5012 0.4143 0.7238; 0.3325 0.6732 0.7210; 0.6635 0.0000 0.9731; 0.8275 0.7523 0.9666", "Ti": "0.0021 0.4984 0.9758; 0.1683 0.7548 0.9623; 0.1654 0.7547 0.4789; 0.4961 0.2485 0.9557; 0.3372 0.6672 0.2210; 0.3365 0.4974 0.4879; 0.8306 0.4106 0.2259; 0.6692 0.6661 0.2164", "N": "0.0007 0.0008 0.2194; 0.1627 0.2452 0.2185; 0.9976 0.1676 0.4699; 0.1607 0.4173 0.4839; 0.9989 0.0023 0.7212; 0.1578 0.2533 0.7225; 0.9987 0.1701 0.9708; 0.1714 0.4177 0.9568; 0.9946 0.5076 0.2161; 0.1621 0.7545 0.2209; 0.9949 0.6643 0.4680; 0.1561 0.9170 0.4692; 0.9971 0.5022 0.7259; 0.1546 0.7548 0.7193; 0.0023 0.6657 0.9731; 0.1573 0.9171 0.9716; 0.3331 0.9993 0.2215; 0.5023 0.2475 0.2167; 0.3329 0.1788 0.4530; 0.5064 0.4142 0.4573; 0.3333 0.9878 0.7198; 0.5054 0.2437 0.7237; 0.3296 0.1736 0.9882; 0.4985 0.4221 0.9849; 0.3404 0.5014 0.2270; 0.5054 0.7527 0.2212; 0.3412 0.6705 0.4566; 0.5089 0.9096 0.4663; 0.3271 0.5000 0.7137; 0.5118 0.7503 0.7214; 0.3390 0.6652 0.9848; 0.5012 0.9052 0.9756; 0.6674 0.0005 0.2357; 0.8315 0.2433 0.2211; 0.6671 0.1674 0.4722; 0.8344 0.4143 0.4679; 0.6695 0.9985 0.7051; 0.8335 0.2495 0.7196; 0.6696 0.1715 0.9691; 0.8298 0.4123 0.9747; 0.6646 0.4939 0.2219; 0.8346 0.7553 0.2355; 0.6677 0.6616 0.4661; 0.8350 0.9179 0.4686; 0.6781 0.5019 0.7200; 0.8338 0.7525 0.7055; 0.6614 0.6572 0.9757; 0.8407 0.9211 0.9719"}}, "run_times": ["one route's r²SCAN+rVV10 relaxations and elastic bands in our DFT code, with starts and steps from PET-MAD (96 atoms): 860 s on 8 vCPUs (AMD EPYC 9755).", "a search for paths with PET-MAD, and its r²SCAN+rVV10 saddles in our DFT code, 2 runs (96 atoms): 3,232 to 5,707 s each on 16 vCPUs (AMD EPYC 9755, Intel Xeon 6975P-C).", "r²SCAN+rVV10 single points in our DFT code, with a search for lower electronic states and Bader charges (96 atoms): 867 s on 8 vCPUs (AMD EPYC 9755).", "the phases, bands and saddle relaxed again in r²SCAN, in our DFT code, with steps from PET-MAD (96 atoms): 528 s on 8 vCPUs (AMD EPYC 9755).", "r²SCAN single points in our DFT code, with a search for lower electronic states (96 atoms): 529 s on 8 vCPUs (AMD EPYC 9755).", "the phases, bands and saddle relaxed again in PBEsol, in our DFT code, with steps from PET-MAD (96 atoms): 362 s on 8 vCPUs (AMD EPYC 9755).", "PBEsol single points in our DFT code, with a search for lower electronic states (96 atoms): 202 s on 8 vCPUs (AMD EPYC 9755).", "the phases, bands and saddle relaxed again in LDA, in our DFT code, with steps from PET-MAD (96 atoms): 491 s on 8 vCPUs (AMD EPYC 9755).", "LDA single points in our DFT code, with a search for lower electronic states (96 atoms): 253 s on 8 vCPUs (AMD EPYC 9755).", "HSE06 single points in our DFT code, with a search for lower electronic states (96 atoms): 58 s on one H100.", "r²SCAN+rVV10 single points in our DFT code, with a search for lower electronic states and Berry phases (96 atoms): 556 s on 8 vCPUs (AMD EPYC 9755).", "r²SCAN single points in our DFT code, with a search for lower electronic states and Berry phases (96 atoms): 488 s on 8 vCPUs (AMD EPYC 9755).", "PBEsol single points in our DFT code, with a search for lower electronic states and Berry phases (96 atoms): 252 s on 8 vCPUs (AMD EPYC 9755).", "LDA single points in our DFT code, with a search for lower electronic states and Berry phases (96 atoms): 166 s on 8 vCPUs (AMD EPYC 9755)."]}